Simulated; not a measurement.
{"material": "amorphous Si₃N₄ on InAlAs₂", "family": "amorphous insulators on silicon, germanium and other cubic channels", "design": {"channel": "InAlAs2", "host": "Si", "guest": "Si", "share": 0.5, "nitrogen": 1}, "what": "one periodic stack of amorphous Si₃N₄ and InAlAs₂(001), with two interfaces", "formula": "Al24In24As40N116Si81", "method": "A stack is periodic, with two abrupt interfaces on InAlAs₂(001), and has no native oxide, interlayer, hydrogen or fixed charge. Both of the channel's faces end in Al and In. The insulator has just enough extra anions to take the electrons of the faces' cut bonds. The channel is an unstrained, ordered cell of eight atoms, and not a random alloy. The insulator was melted and quenched between the faces by the learned potential PET-MAD, with every mass set to 25 u, under restraints that keep the channel whole, its back bonds free of anions, the anions apart and the film unpolarised. Then r²SCAN relaxed it for up to about eight steps at one k-point, with the channel's inner planes held, and lined up the two sides by the potentials at their atoms. The insulator's edges are medians over 4 cells of the glass alone, which PET-MAD quenched and r²SCAN relaxed. They are from PBE0 with 1/ε∞ of exact exchange, in one snapshot of PET-MAD's zero-point and 300 K vibrations. The channel's edges are HSE06's at r²SCAN's lattice, with the valence edge raised as spin–orbit coupling raises r²SCAN's. The code is our DFT code, but for the channel's lattice and spin–orbit shift and the glass's ε∞, which are VASP's.", "check_against_measurements": {"summary": "This method failed its check, against internal photoemission from one group on 12 channels and photoemission from seven groups on silicon. Between channels, a change in the insulator's conduction edge over the channel's valence edge was 0.68 eV off (root mean square), where 0.5 was allowed and predicting no change gives 0.70. A change of insulator was 0.69 eV off for electrons, against 0.64, and 0.87 for holes, against 0.92. Without silica, both were about twice as far off as predicting no change. Against internal photoemission, the conduction edges of insulators other than silica lay 0.5 eV too low on silicon, on average, and 0.5 eV too high on germanium. Barriers for holes were 0.7 eV too high on average, and Al₂O₃'s and HfO₂'s on silicon 0.9 to 2.3 eV too high. Nine of the alloy channels weren't compared, SiGe among them. The channel's gap, which the barrier for electrons subtracts, is unchecked, as are the density, the permittivity and the bonds.", "properties": {}}, "caveats": ["The potential feels no long-range field, and it sets where the ions near the interface end up, and so the interface's dipole. Melting eight pairs again in r²SCAN moved their mean barriers by up to 0.7 eV, and the standard errors leave that out.", "A stack has a gap if r²SCAN gives it over 0.3 eV at its one k-point. The others are averaged in, and the mean is unsound if they are the majority.", "By our own rule, a cell is partly crystallised if its cations' strongest Bragg peak is over half a perfect crystal's. Glassy ones have 0.15 to 0.4 of it, and some lie between.", "The hybrid's gaps of these glasses can miss those of real films by about 2 eV either way. Silica's is 9.9 eV against a measured 8.9 (Afanas'ev and Stesmans, 2000)."], "this_stack": {"electron_barrier_ev": null, "hole_barrier_ev": null, "r2scan_gap_at_one_k_point_ev": 0.04}, "mean_of_all_stacks": {"electron_barrier_ev": null, "hole_barrier_ev": null, "percent_with_a_gap": 30.0}, "partly_crystallised": false, "strongest_bragg_peak_of_the_cations": 0.164, "mean_atom_of_the_channel_faces": {"bonds_to_insulator_anions": 2.188, "bonds_to_insulator_cations": 0.5, "bonds_along_the_face": 0.125, "share_with_under_four_bonds": 0.062}, "largest_force_left_ev_angstrom": 0.113, "quench_ps": 13.8, "structure_from_learned_potential": {"lattice_angstrom": [[11.771, 0.0, 0.0], [0.0, 11.771, 0.0], [0.0, 0.0, 33.245]], "sites_fractional": [["Al", 0.9716, 0.9854, 0.4434], ["In", 0.2608, 0.297, 0.4424], ["Al", 0.0301, 0.5556, 0.4564], ["In", 0.2678, 0.7935, 0.449], ["Al", 0.5045, 0.9914, 0.4321], ["In", 0.7616, 0.283, 0.4245], ["Al", 0.5023, 0.5178, 0.4465], ["In", 0.7446, 0.7469, 0.4522], ["As", 0.1013, 0.3941, 0.4018], ["As", 0.3902, 0.1476, 0.3978], ["As", 0.1131, 0.8863, 0.401], ["As", 0.3848, 0.6423, 0.4023], ["As", 0.6028, 0.3946, 0.3943], ["As", 0.8903, 0.1278, 0.3951], ["As", 0.6243, 0.8622, 0.3964], ["As", 0.891, 0.6359, 0.405], ["Al", 0.0086, 0.2576, 0.354], ["In", 0.2541, 0.0103, 0.357], ["Al", 0.0023, 0.7548, 0.3567], ["In", 0.2528, 0.5087, 0.3577], ["Al", 0.5024, 0.2568, 0.3515], ["In", 0.7512, 0.9988, 0.3536], ["Al", 0.4992, 0.7477, 0.354], ["In", 0.7612, 0.5147, 0.3554], ["As", 0.1142, 0.125, 0.3098], ["As", 0.3858, 0.375, 0.3098], ["As", 0.1142, 0.625, 0.3098], ["As", 0.3858, 0.875, 0.3098], ["As", 0.6142, 0.125, 0.3098], ["As", 0.8858, 0.375, 0.3098], ["As", 0.6142, 0.625, 0.3098], ["As", 0.8858, 0.875, 0.3098], ["Al", 0.0, 0.0, 0.2656], ["In", 0.25, 0.25, 0.2656], ["Al", 0.0, 0.5, 0.2656], ["In", 0.25, 0.75, 0.2656], ["Al", 0.5, 0.0, 0.2656], ["In", 0.75, 0.25, 0.2656], ["Al", 0.5, 0.5, 0.2656], ["In", 0.75, 0.75, 0.2656], ["As", 0.1142, 0.375, 0.2213], ["As", 0.3858, 0.125, 0.2213], ["As", 0.1142, 0.875, 0.2213], ["As", 0.3858, 0.625, 0.2213], ["As", 0.6142, 0.375, 0.2213], ["As", 0.8858, 0.125, 0.2213], ["As", 0.6142, 0.875, 0.2213], ["As", 0.8858, 0.625, 0.2213], ["Al", 0.0, 0.25, 0.177], ["In", 0.25, 0.0, 0.177], ["Al", 0.0, 0.75, 0.177], ["In", 0.25, 0.5, 0.177], ["Al", 0.5, 0.25, 0.177], ["In", 0.75, 0.0, 0.177], ["Al", 0.5, 0.75, 0.177], ["In", 0.75, 0.5, 0.177], ["As", 0.1142, 0.125, 0.1328], ["As", 0.3858, 0.375, 0.1328], ["As", 0.1142, 0.625, 0.1328], ["As", 0.3858, 0.875, 0.1328], ["As", 0.6142, 0.125, 0.1328], ["As", 0.8858, 0.375, 0.1328], ["As", 0.6142, 0.625, 0.1328], ["As", 0.8858, 0.875, 0.1328], ["Al", 0.0132, 0.9947, 0.0846], ["In", 0.2565, 0.2411, 0.0868], ["Al", 0.0035, 0.4945, 0.0931], ["In", 0.2539, 0.7452, 0.0834], ["Al", 0.4983, 0.0017, 0.0895], ["In", 0.7569, 0.2449, 0.088], ["Al", 0.5003, 0.5031, 0.0881], ["In", 0.7443, 0.7616, 0.0883], ["As", 0.1142, 0.383, 0.0461], ["As", 0.3949, 0.1168, 0.0408], ["As", 0.1391, 0.8778, 0.0353], ["As", 0.3808, 0.6105, 0.0298], ["As", 0.6203, 0.3812, 0.0504], ["As", 0.9042, 0.1312, 0.0437], ["As", 0.6279, 0.9044, 0.047], ["As", 0.8955, 0.6302, 0.0565], ["Al", 0.9884, 0.269, 0.9965], ["In", 0.3123, 0.9671, 0.9866], ["Al", 0.9968, 0.7435, 0.0054], ["In", 0.3119, 0.4192, 0.997], ["Al", 0.5356, 0.242, 0.0041], ["In", 0.7723, 0.0179, 0.9971], ["Al", 0.5971, 0.8335, 0.9798], ["In", 0.7454, 0.5329, 0.0136], ["Si", 0.2301, 0.6754, 0.8834], ["N", 0.8361, 0.9777, 0.7144], ["Si", 0.7719, 0.0424, 0.6749], ["N", 0.8806, 0.8445, 0.9977], ["N", 0.9466, 0.3309, 0.7102], ["Si", 0.8763, 0.6468, 0.7165], ["N", 0.6008, 0.2686, 0.7374], ["Si", 0.228, 0.2037, 0.6052], ["N", 0.6899, 0.0903, 0.7813], ["Si", 0.4766, 0.476, 0.5783], ["N", 0.3984, 0.4058, 0.4721], ["N", 0.2233, 0.1837, 0.7459], ["Si", 0.293, 0.0807, 0.8903], ["Si", 0.9276, 0.7436, 0.6273], ["N", 0.6326, 0.0476, 0.7013], ["N", 0.9278, 0.4114, 0.9819], ["Si", 0.568, 0.6293, 0.7191], ["N", 0.2638, 0.7716, 0.7547], ["Si", 0.9252, 0.9406, 0.8348], ["Si", 0.5694, 0.9066, 0.8421], ["Si", 0.18, 0.9059, 0.8393], ["Si", 0.9876, 0.6248, 0.9225], ["Si", 0.4256, 0.1017, 0.5607], ["N", 0.2877, 0.5468, 0.8732], ["Si", 0.1195, 0.6265, 0.6622], ["N", 0.3824, 0.3565, 0.7372], ["N", 0.3354, 0.9727, 0.922], ["Si", 0.4906, 0.9936, 0.6902], ["Si", 0.172, 0.6762, 0.516], ["N", 0.6297, 0.8229, 0.5867], ["N", 0.2673, 0.3538, 0.8117], ["Si", 0.7138, 0.9997, 0.7457], ["Si", 0.1736, 0.2654, 0.7809], ["Si", 0.2359, 0.5242, 0.5889], ["N", 0.6809, 0.6996, 0.9773], ["Si", 0.8973, 0.2463, 0.5881], ["Si", 0.4116, 0.0275, 0.4943], ["N", 0.7964, 0.0943, 0.9217], ["Si", 0.1531, 0.2842, 0.9266], ["Si", 0.039, 0.5144, 0.7839], ["Si", 0.2979, 0.4502, 0.5122], ["N", 0.1493, 0.1911, 0.5612], ["N", 0.1143, 0.9566, 0.545], ["N", 0.1065, 0.6318, 0.8034], ["N", 0.4022, 0.3832, 0.8865], ["Si", 0.5861, 0.71, 0.8615], ["N", 0.9147, 0.501, 0.9038], ["N", 0.2584, 0.7903, 0.5135], ["Si", 0.0921, 0.3631, 0.6358], ["N", 0.7406, 0.448, 0.843], ["Si", 0.3383, 0.759, 0.7093], ["N", 0.3078, 0.7285, 0.9229], ["N", 0.7058, 0.8977, 0.9442], ["N", 0.4398, 0.877, 0.717], ["Si", 0.4014, 0.8466, 0.9151], ["N", 0.2515, 0.5667, 0.5397], ["N", 0.5028, 0.8233, 0.8787], ["Si", 0.0561, 0.0842, 0.547], ["Si", 0.4048, 0.6793, 0.9591], ["Si", 0.634, 0.3845, 0.823], ["N", 0.5345, 0.6868, 0.7658], ["Si", 0.672, 0.3454, 0.5518], ["N", 0.1738, 0.6329, 0.6145], ["Si", 0.0299, 0.3183, 0.8462], ["Si", 0.6623, 0.3164, 0.6239], ["Si", 0.4396, 0.6064, 0.6471], ["N", 0.8215, 0.9183, 0.5521], ["N", 0.7412, 0.4604, 0.5322], ["N", 0.5534, 0.2102, 0.9097], ["N", 0.5481, 0.4514, 0.7875], ["Si", 0.2437, 0.6828, 0.7961], ["Si", 0.0606, 0.4753, 0.9813], ["Si", 0.2711, 0.7458, 0.6224], ["Si", 0.7562, 0.7896, 0.5624], ["Si", 0.6599, 0.586, 0.5197], ["N", 0.5572, 0.0405, 0.4825], ["N", 0.2857, 0.204, 0.9196], ["N", 0.7143, 0.4905, 0.9529], ["Si", 0.6883, 0.199, 0.9365], ["N", 0.9502, 0.3065, 0.5415], ["Si", 0.1852, 0.8966, 0.7586], ["N", 0.8634, 0.3242, 0.4739], ["Si", 0.8455, 0.9888, 0.507], ["N", 0.9685, 0.5492, 0.7394], ["N", 0.103, 0.4811, 0.6711], ["N", 0.0856, 0.6676, 0.8873], ["N", 0.0308, 0.2114, 0.9454], ["N", 0.5074, 0.0002, 0.6379], ["N", 0.3725, 0.978, 0.5425], ["N", 0.0443, 0.85, 0.8344], ["N", 0.1637, 0.0341, 0.8676], ["Si", 0.5823, 0.1771, 0.779], ["Si", 0.7568, 0.8091, 0.784], ["Si", 0.4559, 0.1446, 0.6432], ["Si", 0.1115, 0.3287, 0.545], ["N", 0.5988, 0.2701, 0.5154], ["Si", 0.3577, 0.1994, 0.7338], ["N", 0.1418, 0.3456, 0.8791], ["N", 0.951, 0.3155, 0.6285], ["Si", 0.8732, 0.9803, 0.5956], ["N", 0.216, 0.8483, 0.5938], ["Si", 0.525, 0.3917, 0.7395], ["N", 0.7365, 0.6258, 0.6994], ["Si", 0.521, 0.8391, 0.7607], ["N", 0.7725, 0.1176, 0.5097], ["Si", 0.8007, 0.7888, 0.9615], ["N", 0.7997, 0.2943, 0.9269], ["Si", 0.8699, 0.4226, 0.5119], ["N", 0.8829, 0.7248, 0.9257], ["N", 0.3993, 0.3951, 0.5456], ["N", 0.5754, 0.0748, 0.5657], ["Si", 0.5496, 0.7004, 0.5962], ["N", 0.8526, 0.9208, 0.7913], ["N", 0.7429, 0.4, 0.6561], ["N", 0.659, 0.8654, 0.7508], ["N", 0.5524, 0.6006, 0.5575], ["N", 0.8345, 0.8921, 0.8735], ["N", 0.753, 0.2641, 0.5856], ["Si", 0.8887, 0.2066, 0.5018], ["Si", 0.8157, 0.7434, 0.8801], ["N", 0.3662, 0.1626, 0.6027], ["N", 0.3939, 0.1715, 0.5151], ["N", 0.4506, 0.8196, 0.965], ["Si", 0.8639, 0.3118, 0.6716], ["Si", 0.5458, 0.1456, 0.8636], ["N", 0.8878, 0.6616, 0.8439], ["Si", 0.4293, 0.529, 0.8868], ["N", 0.6148, 0.596, 0.4723], ["N", 0.0714, 0.2177, 0.8108], ["N", 0.3357, 0.5685, 0.7848], ["Si", 0.4227, 0.2798, 0.9232], ["N", 0.9432, 0.1022, 0.5829], ["Si", 0.9152, 0.6558, 0.539], ["Si", 0.905, 0.1967, 0.9161], ["N", 0.974, 0.8751, 0.6129], ["Si", 0.8664, 0.5087, 0.8529], ["N", 0.9756, 0.4429, 0.8243], ["Si", 0.0387, 0.1061, 0.8437], ["N", 0.7804, 0.189, 0.677], ["N", 0.5842, 0.6024, 0.6373], ["N", 0.4332, 0.6527, 0.6966], ["N", 0.1384, 0.4129, 0.5875], ["N", 0.972, 0.6813, 0.67], ["Si", 0.0306, 0.7039, 0.8404], ["N", 0.0616, 0.9105, 0.7405], ["N", 0.8641, 0.7553, 0.75], ["N", 0.4396, 0.3212, 0.9715], ["N", 0.4155, 0.7288, 0.6175], ["N", 0.1831, 0.2573, 0.6468], ["Si", 0.2569, 0.8967, 0.5461], ["N", 0.5839, 0.3874, 0.5897], ["N", 0.441, 0.1307, 0.771], ["N", 0.0441, 0.7242, 0.5456], ["N", 0.407, 0.1194, 0.6911], ["N", 0.6537, 0.1629, 0.9838], ["N", 0.9562, 0.208, 0.8691], ["N", 0.4946, 0.5903, 0.9306], ["Si", 0.3836, 0.0329, 0.8037], ["N", 0.2313, 0.7372, 0.6738], ["N", 0.1494, 0.6396, 0.4681], ["Si", 0.6136, 0.9721, 0.6029], ["Si", 0.2678, 0.4018, 0.8608], ["N", 0.3727, 0.5061, 0.6149], ["N", 0.0457, 0.6172, 0.9706], ["N", 0.857, 0.9051, 0.4673], ["N", 0.1837, 0.3633, 0.503], ["N", 0.7681, 0.6985, 0.5217], ["N", 0.1368, 0.4195, 0.7573], ["Si", 0.0359, 0.4348, 0.7149], ["N", 0.7558, 0.9908, 0.6265], ["Si", 0.8363, 0.4275, 0.9396], ["N", 0.6287, 0.02, 0.8673], ["Si", 0.6416, 0.1999, 0.6948], ["N", 0.4784, 0.918, 0.8019], ["Si", 0.7405, 0.9759, 0.9004], ["N", 0.6902, 0.6724, 0.8933], ["Si", 0.0771, 0.8453, 0.5753], ["Si", 0.4555, 0.3044, 0.5098], ["Si", 0.9235, 0.8937, 0.7448], ["N", 0.5846, 0.2476, 0.8263], ["N", 0.9797, 0.0885, 0.4998], ["Si", 0.4805, 0.5789, 0.7969], ["N", 0.3666, 0.9525, 0.4549], ["N", 0.5755, 0.4883, 0.707], ["Si", 0.6268, 0.1216, 0.5167], ["N", 0.4029, 0.0913, 0.8526], ["N", 0.6638, 0.7927, 0.8272], ["Si", 0.2911, 0.4337, 0.7692], ["N", 0.1684, 0.3997, 0.9584], ["N", 0.9471, 0.5418, 0.5075], ["Si", 0.647, 0.6074, 0.9377], ["N", 0.5681, 0.2357, 0.6514], ["N", 0.2525, 0.7686, 0.8418], ["N", 0.5036, 0.5979, 0.8475], ["N", 0.8471, 0.6919, 0.5896], ["Si", 0.6756, 0.522, 0.6695], ["N", 0.246, 0.9715, 0.7968]]}, "structure_after_r2scan": {"lattice_angstrom": [[11.771, 0.0, 0.0], [0.0, 11.771, 0.0], [0.0, 0.0, 33.245]], "sites_fractional": [["Al", 0.9652, 0.9772, 0.4436], ["In", 0.2543, 0.2842, 0.4419], ["Al", 0.0239, 0.5434, 0.4554], ["In", 0.2639, 0.7808, 0.4485], ["Al", 0.5002, 0.9816, 0.4312], ["In", 0.7503, 0.2682, 0.4256], ["Al", 0.4965, 0.5044, 0.4462], ["In", 0.7412, 0.7365, 0.4524], ["As", 0.0973, 0.3864, 0.4017], ["As", 0.3852, 0.1404, 0.3977], ["As", 0.1084, 0.8797, 0.4014], ["As", 0.3819, 0.6336, 0.4019], ["As", 0.5987, 0.3863, 0.3941], ["As", 0.8863, 0.1211, 0.3951], ["As", 0.6226, 0.8538, 0.3962], ["As", 0.8874, 0.6291, 0.4044], ["Al", 0.0034, 0.2531, 0.354], ["In", 0.2489, 0.0037, 0.3571], ["Al", 0.9986, 0.7511, 0.3567], ["In", 0.2482, 0.5031, 0.3577], ["Al", 0.4977, 0.2514, 0.3514], ["In", 0.7469, 0.9934, 0.3537], ["Al", 0.4957, 0.7433, 0.3539], ["In", 0.7567, 0.5083, 0.3558], ["As", 0.1142, 0.125, 0.3098], ["As", 0.3858, 0.375, 0.3098], ["As", 0.1142, 0.625, 0.3098], ["As", 0.3858, 0.875, 0.3098], ["As", 0.6142, 0.125, 0.3098], ["As", 0.8858, 0.375, 0.3098], ["As", 0.6142, 0.625, 0.3098], ["As", 0.8858, 0.875, 0.3098], ["Al", 0.0, 0.0, 0.2656], ["In", 0.25, 0.25, 0.2656], ["Al", 0.0, 0.5, 0.2656], ["In", 0.25, 0.75, 0.2656], ["Al", 0.5, 0.0, 0.2656], ["In", 0.75, 0.25, 0.2656], ["Al", 0.5, 0.5, 0.2656], ["In", 0.75, 0.75, 0.2656], ["As", 0.1142, 0.375, 0.2213], ["As", 0.3858, 0.125, 0.2213], ["As", 0.1142, 0.875, 0.2213], ["As", 0.3858, 0.625, 0.2213], ["As", 0.6142, 0.375, 0.2213], ["As", 0.8858, 0.125, 0.2213], ["As", 0.6142, 0.875, 0.2213], ["As", 0.8858, 0.625, 0.2213], ["Al", 0.0, 0.25, 0.177], ["In", 0.25, 0.0, 0.177], ["Al", 0.0, 0.75, 0.177], ["In", 0.25, 0.5, 0.177], ["Al", 0.5, 0.25, 0.177], ["In", 0.75, 0.0, 0.177], ["Al", 0.5, 0.75, 0.177], ["In", 0.75, 0.5, 0.177], ["As", 0.1142, 0.125, 0.1328], ["As", 0.3858, 0.375, 0.1328], ["As", 0.1142, 0.625, 0.1328], ["As", 0.3858, 0.875, 0.1328], ["As", 0.6142, 0.125, 0.1328], ["As", 0.8858, 0.375, 0.1328], ["As", 0.6142, 0.625, 0.1328], ["As", 0.8858, 0.875, 0.1328], ["Al", 0.0137, 0.9901, 0.0848], ["In", 0.2592, 0.2378, 0.087], ["Al", 0.0064, 0.4922, 0.0929], ["In", 0.2555, 0.7413, 0.0835], ["Al", 0.5, 0.9993, 0.0889], ["In", 0.7592, 0.2416, 0.0889], ["Al", 0.5021, 0.4986, 0.0876], ["In", 0.7488, 0.7546, 0.0892], ["As", 0.1083, 0.3712, 0.0463], ["As", 0.3908, 0.1086, 0.0401], ["As", 0.136, 0.8685, 0.0345], ["As", 0.3728, 0.5946, 0.0294], ["As", 0.6179, 0.3703, 0.0503], ["As", 0.8998, 0.122, 0.0435], ["As", 0.6252, 0.8897, 0.0471], ["As", 0.8924, 0.6214, 0.0548], ["Al", 0.9829, 0.2549, 0.9949], ["In", 0.3061, 0.9568, 0.986], ["Al", 0.9981, 0.7299, 0.0036], ["In", 0.3084, 0.4018, 0.9962], ["Al", 0.533, 0.23, 0.0035], ["In", 0.766, 0.0052, 0.9965], ["Al", 0.5927, 0.8176, 0.9796], ["In", 0.7416, 0.5198, 0.0132], ["Si", 0.2247, 0.6577, 0.8833], ["N", 0.8304, 0.9582, 0.7136], ["Si", 0.7662, 0.0237, 0.6745], ["N", 0.8774, 0.827, 0.9967], ["N", 0.943, 0.3111, 0.7091], ["Si", 0.8704, 0.6281, 0.716], ["N", 0.595, 0.2493, 0.7368], ["Si", 0.2228, 0.1885, 0.6045], ["N", 0.68, 0.0679, 0.7806], ["Si", 0.471, 0.4598, 0.5779], ["N", 0.3919, 0.3915, 0.4712], ["N", 0.2164, 0.1662, 0.7451], ["Si", 0.2882, 0.0631, 0.8896], ["Si", 0.9206, 0.7259, 0.6271], ["N", 0.6274, 0.029, 0.7003], ["N", 0.9242, 0.3972, 0.9809], ["Si", 0.5634, 0.6106, 0.7191], ["N", 0.2581, 0.7518, 0.7543], ["Si", 0.9198, 0.9221, 0.8346], ["Si", 0.5632, 0.8882, 0.8416], ["Si", 0.1741, 0.8871, 0.8386], ["Si", 0.9822, 0.6086, 0.922], ["Si", 0.4203, 0.0852, 0.5603], ["N", 0.2822, 0.5292, 0.8726], ["Si", 0.1127, 0.6092, 0.6618], ["N", 0.3767, 0.3371, 0.7368], ["N", 0.3314, 0.9564, 0.9214], ["Si", 0.4842, 0.9754, 0.6897], ["Si", 0.1665, 0.6611, 0.5152], ["N", 0.6239, 0.8056, 0.5861], ["N", 0.2601, 0.3356, 0.8114], ["Si", 0.7076, 0.979, 0.7448], ["Si", 0.1661, 0.2473, 0.7804], ["Si", 0.2287, 0.508, 0.5886], ["N", 0.6765, 0.6834, 0.9769], ["Si", 0.8915, 0.2292, 0.5875], ["Si", 0.4065, 0.012, 0.4937], ["N", 0.7903, 0.0778, 0.9205], ["Si", 0.1483, 0.2661, 0.9263], ["Si", 0.0331, 0.4956, 0.7836], ["Si", 0.2919, 0.4339, 0.5121], ["N", 0.1435, 0.1751, 0.5605], ["N", 0.1086, 0.94, 0.5448], ["N", 0.1011, 0.613, 0.8027], ["N", 0.3965, 0.3652, 0.8861], ["Si", 0.5801, 0.6914, 0.8612], ["N", 0.9088, 0.4857, 0.9034], ["N", 0.2536, 0.7748, 0.5129], ["Si", 0.0859, 0.3457, 0.6356], ["N", 0.7359, 0.4297, 0.8422], ["Si", 0.3327, 0.7396, 0.7092], ["N", 0.3029, 0.7112, 0.9226], ["N", 0.7014, 0.8809, 0.9437], ["N", 0.4341, 0.8583, 0.7163], ["Si", 0.3966, 0.8297, 0.915], ["N", 0.2445, 0.5503, 0.5389], ["N", 0.497, 0.8048, 0.878], ["Si", 0.0506, 0.0677, 0.5464], ["Si", 0.3996, 0.6626, 0.9591], ["Si", 0.6286, 0.3659, 0.8225], ["N", 0.529, 0.6674, 0.7656], ["Si", 0.666, 0.3298, 0.5512], ["N", 0.1658, 0.6168, 0.6137], ["Si", 0.025, 0.3002, 0.8461], ["Si", 0.6565, 0.2988, 0.6232], ["Si", 0.4334, 0.5879, 0.647], ["N", 0.8157, 0.9019, 0.5513], ["N", 0.7346, 0.4448, 0.531], ["N", 0.5486, 0.1916, 0.9091], ["N", 0.5439, 0.433, 0.7866], ["Si", 0.2384, 0.6638, 0.796], ["Si", 0.0567, 0.4607, 0.9815], ["Si", 0.2649, 0.7284, 0.6222], ["Si", 0.7507, 0.7731, 0.5618], ["Si", 0.654, 0.5707, 0.5188], ["N", 0.5523, 0.0258, 0.4818], ["N", 0.281, 0.1865, 0.919], ["N", 0.7091, 0.4737, 0.9525], ["Si", 0.6838, 0.1832, 0.9356], ["N", 0.9448, 0.2901, 0.5409], ["Si", 0.1801, 0.8776, 0.758], ["N", 0.8575, 0.3091, 0.4735], ["Si", 0.8395, 0.9738, 0.5066], ["N", 0.9627, 0.5301, 0.7388], ["N", 0.0971, 0.4635, 0.6706], ["N", 0.0801, 0.6507, 0.8868], ["N", 0.0249, 0.1944, 0.9449], ["N", 0.5013, 0.9828, 0.6372], ["N", 0.3659, 0.9625, 0.5414], ["N", 0.0382, 0.8318, 0.8335], ["N", 0.1588, 0.0163, 0.8667], ["Si", 0.5751, 0.1581, 0.7784], ["Si", 0.751, 0.7904, 0.7836], ["Si", 0.4498, 0.1274, 0.6429], ["Si", 0.105, 0.3124, 0.5446], ["N", 0.5934, 0.2546, 0.5144], ["Si", 0.3511, 0.1813, 0.7334], ["N", 0.1365, 0.3269, 0.8789], ["N", 0.9453, 0.2975, 0.6278], ["Si", 0.868, 0.9627, 0.595], ["N", 0.2111, 0.8304, 0.5931], ["Si", 0.5191, 0.3726, 0.739], ["N", 0.7302, 0.6068, 0.6989], ["Si", 0.515, 0.8197, 0.7605], ["N", 0.7671, 0.1029, 0.5089], ["Si", 0.7946, 0.7712, 0.9608], ["N", 0.796, 0.2777, 0.9268], ["Si", 0.8641, 0.4074, 0.5114], ["N", 0.8776, 0.7094, 0.9248], ["N", 0.3952, 0.3796, 0.5446], ["N", 0.5697, 0.0569, 0.5649], ["Si", 0.5439, 0.6826, 0.5959], ["N", 0.847, 0.9031, 0.7906], ["N", 0.7375, 0.3818, 0.6555], ["N", 0.6531, 0.8449, 0.7498], ["N", 0.5466, 0.5839, 0.5567], ["N", 0.8281, 0.8744, 0.8727], ["N", 0.7474, 0.2486, 0.5845], ["Si", 0.8835, 0.1916, 0.5013], ["Si", 0.809, 0.7254, 0.8791], ["N", 0.3609, 0.1461, 0.602], ["N", 0.3893, 0.1554, 0.5144], ["N", 0.447, 0.8024, 0.9644], ["Si", 0.8581, 0.2934, 0.6712], ["Si", 0.5402, 0.1268, 0.863], ["N", 0.882, 0.6438, 0.843], ["Si", 0.4238, 0.5113, 0.8866], ["N", 0.6089, 0.5825, 0.4714], ["N", 0.0659, 0.1985, 0.8106], ["N", 0.3303, 0.5493, 0.7842], ["Si", 0.4181, 0.2621, 0.9227], ["N", 0.9366, 0.0854, 0.5816], ["Si", 0.9095, 0.6402, 0.5384], ["Si", 0.8997, 0.1794, 0.9157], ["N", 0.9676, 0.8571, 0.6119], ["Si", 0.8614, 0.4912, 0.8526], ["N", 0.9698, 0.4241, 0.8239], ["Si", 0.0337, 0.0882, 0.8439], ["N", 0.7747, 0.1703, 0.6759], ["N", 0.5782, 0.5838, 0.6363], ["N", 0.4287, 0.6349, 0.6963], ["N", 0.1314, 0.3964, 0.5869], ["N", 0.9651, 0.6622, 0.6695], ["Si", 0.0252, 0.6857, 0.8399], ["N", 0.0565, 0.8889, 0.7394], ["N", 0.8575, 0.7366, 0.7494], ["N", 0.4367, 0.3066, 0.9704], ["N", 0.4093, 0.7099, 0.617], ["N", 0.178, 0.2405, 0.6461], ["Si", 0.2514, 0.8803, 0.5459], ["N", 0.5777, 0.3701, 0.5892], ["N", 0.4341, 0.1114, 0.7701], ["N", 0.0388, 0.708, 0.5443], ["N", 0.4008, 0.1012, 0.6905], ["N", 0.65, 0.1491, 0.9833], ["N", 0.9506, 0.1899, 0.8688], ["N", 0.4891, 0.5734, 0.9304], ["Si", 0.3775, 0.0139, 0.8033], ["N", 0.2267, 0.7169, 0.6735], ["N", 0.1444, 0.6262, 0.4669], ["Si", 0.6078, 0.9548, 0.6024], ["Si", 0.2622, 0.3838, 0.8606], ["N", 0.3657, 0.4892, 0.614], ["N", 0.0415, 0.6021, 0.97], ["N", 0.8513, 0.8931, 0.466], ["N", 0.1777, 0.3471, 0.5024], ["N", 0.7628, 0.684, 0.5203], ["N", 0.1305, 0.4001, 0.7567], ["Si", 0.0305, 0.4162, 0.7145], ["N", 0.7498, 0.9728, 0.6258], ["Si", 0.8317, 0.4115, 0.9394], ["N", 0.6228, 0.0013, 0.8667], ["Si", 0.636, 0.1815, 0.6942], ["N", 0.4724, 0.8993, 0.8013], ["Si", 0.7344, 0.9584, 0.8997], ["N", 0.6844, 0.6542, 0.8929], ["Si", 0.0716, 0.8275, 0.5749], ["Si", 0.4503, 0.2886, 0.509], ["Si", 0.9182, 0.8745, 0.7444], ["N", 0.5796, 0.2284, 0.8256], ["N", 0.9747, 0.0731, 0.4988], ["Si", 0.4751, 0.5594, 0.7967], ["N", 0.3626, 0.939, 0.4534], ["N", 0.568, 0.4696, 0.7061], ["Si", 0.6215, 0.1059, 0.5164], ["N", 0.3975, 0.073, 0.8519], ["N", 0.658, 0.7742, 0.8266], ["Si", 0.2862, 0.4146, 0.7691], ["N", 0.1634, 0.3817, 0.9585], ["N", 0.9405, 0.5269, 0.5063], ["Si", 0.6411, 0.59, 0.9373], ["N", 0.5628, 0.2178, 0.6507], ["N", 0.2459, 0.7503, 0.8413], ["N", 0.4982, 0.5788, 0.8471], ["N", 0.8429, 0.6753, 0.5881], ["Si", 0.6689, 0.5032, 0.6691], ["N", 0.2403, 0.9529, 0.796]]}, "definitions": "The barrier for holes is the channel's valence edge less the insulator's, and that for electrons is the insulator's conduction edge less the channel's. By our own rule, the glass's valence edge passes over one filled level for every 20 anions, which in oxides usually puts it 0.2 to 0.7 eV under the highest, and with nitrogen can put it further. Its conduction edge passes over up to as many empty levels that are spread over fewer than ten atoms.", "notes_on_the_results": {"why_null": "Most of this design's stacks have no gap, so charge can cross their interfaces and pin the line-up. The mean barriers are left null, as are those of each stack with no gap."}, "run_times": ["r²SCAN and HSE06 on the channel's crystal in our DFT code (8 atoms): 322 s on 16 vCPUs (Intel Xeon).", "melt, quench and vibrations of the glass with PET-MAD, 6 runs (133 atoms): 1,193 to 2,616 s each on 4 vCPUs (AMD EPYC, Intel Xeon).", "r²SCAN relaxation of the glass in our DFT code, 4 runs (133 atoms): 79 to 290 s each on 16 vCPUs (AMD EPYC, Intel Xeon).", "levels of the glass in our DFT code, once with HSE06 and twice with dielectric-dependent PBE0, 4 runs (133 atoms): 159 to 554 s each on 16 vCPUs (AMD EPYC).", "r²SCAN relaxation of the glass in our DFT code, with no result, 2 runs: 426 to 489 s each on 16 vCPUs (AMD EPYC, Intel Xeon).", "melt and quench of the insulator on the channel with PET-MAD, 10 runs (285 atoms): 745 to 1,672 s each on 16 vCPUs (AMD EPYC, Intel Xeon).", "r²SCAN relaxation of the stack in our DFT code, 10 runs (285 atoms): 226 to 497 s each on 16 vCPUs (AMD EPYC, Intel Xeon)."]}